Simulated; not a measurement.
{"formula": "Rb4Y3PuSe8", "space_group": "R-3m", "property": "electric field gradients and quadrupole couplings", "method": {"name": "r²SCAN+rVV10", "program": "dft", "known_error": "In our tests on 74 crystals, none a known magnet or with a U, 83 quadrupole couplings lay typically 10% from the measured ones, but small ones can be far off, and in four salts with nearly degenerate d orbitals Fe's Mössbauer splittings were mostly 1.6 to 3 times too large."}, "notes": ["The gradients are for atoms at rest. Vzz is the tensor's principal value of largest size. A coupling is the size of eQVzz/h, for the isotope's tabulated quadrupole moment Q (Stone, IAEA, INDC(NDS)-0833, 2021). A site's number counts its element's sites in the structure's order.", "Spin–orbit coupling is left out, which can move the gradients at and beside Pu. In our tests it moved some heavy elements' by next to nothing, and Bi's in Bi₂Se₃ by over half.", "The remaining notes are on the crystal's structure and ground state.", "A partly filled 5f shell has several states in r²SCAN, and a calculation can end in one that is up to 0.1 eV per atom above the lowest, with another gap and another ranking of the magnetic orders.", "r²SCAN puts the filled 5f levels of plutonium too high and the empty ones too low, so the real gap may be much wider than r²SCAN's.", "With spin–orbit coupling a gap in r²SCAN+rVV10 is usually too narrow, so it needn't be nearer the real one than the gap without.", "r²SCAN+rVV10 can choose the wrong magnetic order, or give one to a crystal that really has none."], "caution": "The crystal's structure or ground state is in some doubt; see the notes after the results.", "structure": {"cell": {"a": 8.463, "c": 23.649}, "sites": [["Rb", "3a", 0, 0, 0], ["Rb", "9e", 0.5, 0, 0], ["Y", "9d", 0.5, 0, 0.5], ["Pu", "3b", 0, 0, 0.5], ["Se", "6c", 0, 0, 0.2325], ["Se", "18h", 0.1642, 0.8358, 0.1006]], "relaxed_in": "r²SCAN+rVV10", "starting_structure": "a calculated one from the Alexandria database"}, "values": {"sites": {"Rb1": {"Vzz_1e21_V_per_m2": -5.62, "asymmetry": 0.02, "Vzz_axis": "along c", "isotope": "87Rb", "quadrupole_coupling_size_MHz": 18.1, "highest_NQR_line_MHz": 9.07}, "Rb2": {"Vzz_1e21_V_per_m2": -5.13, "asymmetry": 0.02, "Vzz_axis": "along c", "isotope": "87Rb", "quadrupole_coupling_size_MHz": 16.6, "highest_NQR_line_MHz": 8.29}, "Y": {"Vzz_1e21_V_per_m2": 1.52, "asymmetry": 0.12}, "Pu": {"Vzz_1e21_V_per_m2": null}, "Se1": {"Vzz_1e21_V_per_m2": -0.79, "asymmetry": 0.18}, "Se2": {"Vzz_1e21_V_per_m2": -2.47, "asymmetry": 0.28}}}, "ground_state": {"method": "r²SCAN+rVV10", "program": "dft", "energy_above_hull_meV_per_atom": 0, "magnetic_order": "ferromagnetic", "kind_of_order_is_decided_in_this_method": false}, "notes_on_the_results": {"notes": ["In 10²¹ V/m², Vzz comes out as +11.0 (asymmetry 0.48) at Pu. That isn't given as a value, since the f shell may be partly filled, and this calculation can't be relied on for which of its orbitals are filled.", "The gradients are those of the magnetic state, whose order, uneven filling of the orbitals or slight distortion can give a site a gradient or an asymmetry that the structure's symmetry forbids. Where it makes a site's atoms differ, the largest is given. Vzz runs from −2.47 to −1.20 at Se2. An NQR line leaves out the hyperfine field of that order, which would split it.", "The remaining notes are on the crystal's structure and ground state.", "The ground state's moments on plutonium are the spins alone, without the orbital moments that spin–orbit coupling brings. The real moments on plutonium, and their order, may be quite different, or they may vanish.", "The magnetic order is undecided, since the lowest states are too close to rank with confidence."]}, "run_times": {"this_property": ["r²SCAN+rVV10 single point with electric field gradients (32 atoms, 48 k-points, spin-polarised): 5.6 min on 16 vCPUs (Intel Xeon)."]}}